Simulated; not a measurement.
{"formula": "NiAgBi2", "space_group": "P-3m1", "property": "plasma frequency and Fermi velocity", "method": {"name": "r²SCAN", "program": "The DFT code and BoltzTraP2 26.3.1", "known_error": "In our tests on 28 metals, its plasma frequencies missed the measured ones by 13% in the median and were mostly too high, most of all in the magnets Fe and FeSn, at 1.7 and 2.6 times the measured."}, "notes": ["BoltzTraP2 interpolated the bands from 606 irreducible k-points. The sums over the Fermi surface are at 300 K, without spin–orbit coupling. The plasma frequency is Drude's, unscreened. All electrons are taken to have one mean free path λ, which isn't calculated. Correlations that make electrons heavier are left out."], "values": {"plasma_frequency_eV": 5.37, "rms_fermi_velocity_1e5_m_per_s": 8.28, "resistivity_times_mean_free_path_1e-16_ohm_m2": 14.6, "lowest_plasma_frequency_eV": 3.88, "highest_plasma_frequency_eV": 5.98, "resistivity_times_mean_free_path_along_best_axis_1e-16_ohm_m2": 12.0, "resistivity_times_mean_free_path_along_worst_axis_1e-16_ohm_m2": 25.6}, "structure": {"cell": {"a": 4.301, "c": 5.634}, "sites": [["Ni", "1a", 0, 0, 0], ["Ag", "1b", 0, 0, 0.5], ["Bi", "2d", "1/3", "2/3", 0.2038]], "relaxed_in": "r²SCAN", "starting_structure": "a calculated one, made by putting other elements into a structure from the Materials Project or the Crystallography Open Database and relaxing it with the learned potential PET-OMat"}, "ground_state": {"method": "r²SCAN", "program": "dft", "energy_above_hull_meV_per_atom": 46, "magnetic_order": "none"}, "notes_on_the_results": {"notes": ["The plasma frequency is 5.98 eV in the ab plane and 3.88 along c, with a root mean square of 5.37. On their own k-mesh, these sums have 0.36 states per eV and atom at the Fermi level.", "The resistivity times λ is 12.0 × 10⁻¹⁶ Ω m² in the ab plane and 25.6 along c, with a harmonic mean of 14.6."]}, "run_times": {"this_property": ["r²SCAN single point with band energies, 5 runs (4 atoms, 486 k-points): from 10 s (bands at 101 k-points) to 18 s (bands at 606 k-points) on 4 vCPUs (AMD EPYC), summing to 64 s.", "BoltzTraP2, band interpolation and Boltzmann transport, 3 runs (4 atoms, 5 bands): from 8 s (238 irreducible k-points) to 14 s (606 irreducible k-points) on 4 vCPUs (AMD EPYC), summing to 32 s.", "Together these used 6.4 vCPU-minutes."]}}